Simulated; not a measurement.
{"formula": "CsCdInTe3", "space_group": "C2/c", "property": "relaxed structure and ground state", "method": {"name": "r²SCAN+D4", "program": "dft", "in_general": "The crystal is relaxed with density functional theory in a plane-wave PAW code, using r²SCAN+D4, with spin. That is r²SCAN, a meta-GGA functional, with the D4 correction for dispersion forces. DFT starts from a learned potential's guess (PET-MAD or PET-OMat) where that lies near the starting structure, and from the starting structure too where the guess goes far. A few collinear magnetic orders are tried wherever a moment survives, and the relaxation keeps the starting symmetry unless such an order lowers it. All this is at 0 K, for perfectly ordered crystals, without zero-point energy, spin–orbit coupling or a Hubbard U. D4 adds an attraction between pairs of atoms, whose strength goes by their elements, their numbers of neighbours and their estimated charges, and a term for triples. For many elements the pairs' strength can change abruptly with the number of neighbours, which put steps of up to 40 meV per atom in the energies of their measured crystals as we scaled the cells. Such steps turned up with Be, Na, Mg, K, Ca, Cr, Mn, Fe, Co, Ni, Rb, Sr, Tc, Ru, Pd, In, Sn, Cs, Ba, Eu, Re, Os, Tl and Pb, though seldom with some of them. Smaller ones, of up to about 7 meV per atom, also turned up with some of the other elements, most often Mo and W.", "caveats": ["Spin–orbit coupling, which is left out, may narrow this gap. In our tests on 257 tellurides, pooled over methods from PBE and r²SCAN to hybrids and G₀W₀, it took 0.2 eV off the gap in the median, and up to 0.6."]}, "notes": ["The dispersion term of r²SCAN+D4 can change abruptly with an atom's number of neighbours. As we scaled measured crystals' cells, this put steps of up to 8 meV per atom in the energies of some with In, and of up to 5 meV per atom in the energies of some with Cs. We didn't check this crystal or its elements' references for such a step. One could make its cell and energy wrong."], "structure": {"cell": {"a": 12.653, "b": 12.653, "c": 24.606, "beta": 97.39}, "sites": [["Cs", "8f", 0.0813, 0.3119, 0.077], ["Cs", "8f", 0.1677, 0.0629, 0.4229], ["Cd", "4e", 0, 0.4399, 0.25], ["Cd", "4e", 0, 0.9351, 0.25], ["Cd", "8f", 0.2476, 0.3125, 0.7499], ["In", "8f", 0.0322, 0.3125, 0.8784], ["In", "8f", 0.218, 0.0624, 0.622], ["Te", "8f", 0.0753, 0.1874, 0.5516], ["Te", "8f", 0.0979, 0.0721, 0.1797], ["Te", "8f", 0.1171, 0.4473, 0.6792], ["Te", "8f", 0.1331, 0.303, 0.3204], ["Te", "8f", 0.1525, 0.1777, 0.8207], ["Te", "8f", 0.1748, 0.4375, 0.9486]], "relaxed_in": "r²SCAN+D4", "starting_structure": "a measured one from the Crystallography Open Database", "before_relaxation": {"space_group": "C2/c", "cell": {"a": 12.523, "b": 12.517, "c": 24.441, "beta": 97.38}, "sites": [["Cs", "8f", 0.0813, 0.3122, 0.0762], ["Cs", "8f", 0.1681, 0.0627, 0.4238], ["Cd", "4e", 0, 0.4395, 0.25], ["Cd", "4e", 0, 0.9357, 0.25], ["Cd", "8f", 0.2478, 0.3127, 0.75], ["In", "8f", 0.0321, 0.3124, 0.8782], ["In", "8f", 0.218, 0.0625, 0.6221], ["Te", "8f", 0.0756, 0.1875, 0.552], ["Te", "8f", 0.0979, 0.0718, 0.1795], ["Te", "8f", 0.1172, 0.4477, 0.6793], ["Te", "8f", 0.1331, 0.3033, 0.3205], ["Te", "8f", 0.1525, 0.1774, 0.8206], ["Te", "8f", 0.1746, 0.4374, 0.9479]]}}, "values": {"volume_Å3_per_atom": 40.69, "density_g_per_cm3": 5.05, "formation_energy_eV_per_atom": -0.797, "band_gap_eV": 1.73, "least_direct_gap_eV": 1.73, "magnetic_order": "none"}, "measured": ["Measured at an unlisted temperature: a = 12.523 Å, b = 12.517 Å, c = 24.441 Å and β = 97.38° (Li et al., Chemistry of Materials, 2013; COD 4001777). The relaxed volume is 2.8% larger. In the measured cell, the relaxed fractional coordinates put every atom within 0.03 Å of its measured place."], "notes_on_the_results": {"notes": ["Relaxed CsCdInTe₃: space group C2/c, 48 atoms in the primitive cell, 40.69 Å³ per atom, 5.05 g/cm³", "Neighbours: Cs1 and Cs2 have 8 Te (6 at 3.85 to 3.94 and 2 at 4.51 to 4.52 Å) and 2 Cs at 4.46 to 4.49 Å. Cd1, Cd2 and Cd3 have 4 Te at 2.81 to 2.84 Å [CdTe₄ tetrahedron, angles 104 to 119°]. In1 and In2 have 4 Te at 2.79 to 2.82 Å [InTe₄ tetrahedron, angles 105 to 119°]. Te1 and Te6 have 2 In at 2.82 Å (105° apart) and 4 Cs (2 at 3.85 to 3.86 and 2 at 4.51 to 4.52 Å). Te2, Te3, Te4 and Te5 have 1 In at 2.79 Å, 2 Cd at 2.81 to 2.84 Å and 2 Cs at 3.94 Å.", "Formation energy: −0.797 eV per atom, from bcc Cs (space group Im-3m), hcp Cd (space group P6_3/mmc), fcc In (space group Fm-3m, not its usual form) and trigonal Te (space group P3_121).", "Magnetism: no moments survive from a start with parallel spins.", "Band gap (r²SCAN+D4): 1.73 eV, direct, at Γ. Spin–orbit coupling, which is left out, may narrow this gap. In our tests on 257 tellurides, pooled over methods from PBE and r²SCAN to hybrids and G₀W₀, it took 0.2 eV off the gap in the median, and up to 0.6."]}, "run_times": {"this_calculation": ["The learned potential PET-MAD, first guess at the structure, which DFT may not use (48 atoms): 14 s on 4 vCPUs (AMD EPYC).", "r²SCAN+D4 single point (48 atoms, 9 k-points, spin-polarised): 35 s on 16 vCPUs (AMD EPYC).", "r²SCAN+D4 relaxation, 2 runs (48 atoms): 51 s (9 k-points, 7 steps) and 80 s (24 k-points, 2 steps) on 16 vCPUs.", "r²SCAN+D4 single point with band energies, 2 runs (48 atoms, 9 k-points): 29 s (bands at 12 k-points) and 1.7 min (bands at 26 k-points) on 16 vCPUs.", "Together these used 80 vCPU-minutes."]}}